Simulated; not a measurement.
{"series": "On HfF₄(100) with one added HfF₄ unit, a compound of Si hands one Cl to one Hf atom, and leaves with one of the surface's halogen atoms", "what_changes": "the ligands that stay", "about": "These values are gathered from the members' own records, and the series may have further members that aren't given here. A pair of members is compared in the methods that have both. The methods disagree on it if two put it in opposite orders, each by more than any stated margin, and it's otherwise too close to tell if one is within that margin. Signs are counted likewise. A percentage is null where the mean size is within the margin. Agreement between methods doesn't show that they're right.", "quantities": [{"quantity": "the barrier from the lowest earlier minimum on the surface to the saddle, in eV", "methods_and_checks": ["A model of a step in thermal atomic layer etching. Materials and reagents are varied systematically, so this pair needn't be a known or workable etch. A star marks what is bound to the surface. Each gas is the one written molecule, though some would condense or form dimers, as those of Al and Ga do strongly. Plane-wave PAW DFT on slabs in the DFT code, with no zero-point terms. A learned potential proposed the structures, r²SCAN+rVV10 converged them, and any other method is a single point on those. This sort missed our check against the temperatures at which chlorosilanes begin to exchange Cl for F on fluoride powders, which tests only an order. Over 14 cases, the path's highest point over the free reagent in r²SCAN+rVV10 put 16 of 22 like pairs (73%) in the measured order, where the mark was 75% and chance gives 50%. No other reagent or sort of surface was tested. Si(CH₃)₄, which doesn't react, lay above SiCl₄ on 5 of the 5 fluorides that have both values, where the mark was 5 of 6. No single step's measured barrier was found. RPBE has no dispersion term, so can put a state that dispersion binds, as it does a large adsorbed molecule, far too high. The methods' agreement is therefore also counted without it. A search with twice the effort and another seed led DFT to a highest saddle or a product over 0.1 eV lower in 8 of 28 repeated cases (by up to 1.19 eV), and to another sort of outcome in 3. On bare oxides alone, it found a lower one in 4 of 7. "], "members": [{"member": "SiCl₂(CH₃)₂", "note": "F* + SiCl₂(CH₃)₂ → Cl* + SiFCl(CH₃)₂. Si goes to a terminal F of the same Hf atom. Its starting surface lies 0.1 eV above its lowest form. Its own record lists a doubt. It counts from the gas bound at another site.", "r²SCAN+rVV10": 0.87, "HSE06-D3(BJ)": 0.87, "rev-vdW-DF2": 0.76, "RPBE": 0.45, "ωB97M-V": 0.88}, {"member": "SiCl₄", "note": "F* + SiCl₄ → Cl* + SiFCl₃. Si goes to a terminal F of the same Hf atom. Its starting surface lies 0.1 eV above its lowest form. Its own record lists a doubt.", "r²SCAN+rVV10": 0.67, "HSE06-D3(BJ)": 0.67, "rev-vdW-DF2": 0.62, "RPBE": 0.37, "ωB97M-V": 0.72}, {"member": "SiHCl(CH₃)₂", "note": "F* + SiHCl(CH₃)₂ → Cl* + SiHF(CH₃)₂. Si goes to a terminal F of the same Hf atom. Its starting surface lies 0.1 eV above its lowest form. Its own record lists a doubt. It counts from the gas bound at another site.", "r²SCAN+rVV10": 0.84, "HSE06-D3(BJ)": 0.83, "rev-vdW-DF2": 0.74, "RPBE": 0.38, "ωB97M-V": 0.85}], "agreement": {"margin": 0.03, "all methods but RPBE": {"on_each_member's_sign": {"agree": 3, "disagree": 0}, "on_each_pair's_order": {"agree": 2, "disagree": 0, "too_close_to_tell": 1}}, "all methods": {"on_each_member's_sign": {"agree": 3, "disagree": 0}, "on_each_pair's_order": {"agree": 1, "disagree": 0, "too_close_to_tell": 2}}, "HSE06-D3(BJ) against r²SCAN+rVV10": {"on_each_member's_sign": {"agree": 3, "disagree": 0}, "on_each_pair's_order": {"agree": 2, "disagree": 0, "too_close_to_tell": 1}, "mean_difference": -0.00333, "mean_absolute_difference_as_percent_of_the_mean_size": 0.4, "mean_absolute_difference_in_changes_between_members_as_percent_of_their_mean_size": 5.0}, "rev-vdW-DF2 against r²SCAN+rVV10": {"on_each_member's_sign": {"agree": 3, "disagree": 0}, "on_each_pair's_order": {"agree": 2, "disagree": 0, "too_close_to_tell": 1}, "mean_difference": -0.0867, "mean_absolute_difference_as_percent_of_the_mean_size": 10.9, "mean_absolute_difference_in_changes_between_members_as_percent_of_their_mean_size": 30.0}, "ωB97M-V against r²SCAN+rVV10": {"on_each_member's_sign": {"agree": 3, "disagree": 0}, "on_each_pair's_order": {"agree": 2, "disagree": 0, "too_close_to_tell": 1}, "mean_difference": 0.0233, "mean_absolute_difference_as_percent_of_the_mean_size": 2.9, "mean_absolute_difference_in_changes_between_members_as_percent_of_their_mean_size": 20.0}, "RPBE against r²SCAN+rVV10": {"on_each_member's_sign": {"agree": 3, "disagree": 0}, "on_each_pair's_order": {"agree": 1, "disagree": 0, "too_close_to_tell": 2}, "mean_difference": -0.393, "mean_absolute_difference_as_percent_of_the_mean_size": 49.6, "mean_absolute_difference_in_changes_between_members_as_percent_of_their_mean_size": 80.0}}}, {"quantity": "the largest rise on the whole way from the reactants to the products, any desorption included, in eV", "methods_and_checks": ["A model of a step in thermal atomic layer etching. Materials and reagents are varied systematically, so this pair needn't be a known or workable etch. A star marks what is bound to the surface. Each gas is the one written molecule, though some would condense or form dimers, as those of Al and Ga do strongly. Plane-wave PAW DFT on slabs in the DFT code, with no zero-point terms. A learned potential proposed the structures, r²SCAN+rVV10 converged them, and any other method is a single point on those. This sort missed our check against the temperatures at which chlorosilanes begin to exchange Cl for F on fluoride powders, which tests only an order. Over 14 cases, the path's highest point over the free reagent in r²SCAN+rVV10 put 16 of 22 like pairs (73%) in the measured order, where the mark was 75% and chance gives 50%. No other reagent or sort of surface was tested. Si(CH₃)₄, which doesn't react, lay above SiCl₄ on 5 of the 5 fluorides that have both values, where the mark was 5 of 6. No single step's measured barrier was found. RPBE has no dispersion term, so can put a state that dispersion binds, as it does a large adsorbed molecule, far too high. The methods' agreement is therefore also counted without it. A search with twice the effort and another seed led DFT to a highest saddle or a product over 0.1 eV lower in 8 of 28 repeated cases (by up to 1.19 eV), and to another sort of outcome in 3. On bare oxides alone, it found a lower one in 4 of 7. "], "members": [{"member": "SiCl₂(CH₃)₂", "note": "F* + SiCl₂(CH₃)₂ → Cl* + SiFCl(CH₃)₂. Si goes to a terminal F of the same Hf atom. Its starting surface lies 0.1 eV above its lowest form. In r²SCAN+rVV10 it is the leaving molecule's desorption (with any later settling of the surface), after the exchange, from the most strongly bound state that was found, into which no path was calculated. Along the path alone it's 0.87 eV. Its own record lists a doubt.", "r²SCAN+rVV10": 1.18, "HSE06-D3(BJ)": 1.1, "rev-vdW-DF2": 0.89, "RPBE": 0.86, "ωB97M-V": 1.19}, {"member": "SiCl₄", "note": "F* + SiCl₄ → Cl* + SiFCl₃. Si goes to a terminal F of the same Hf atom. Its starting surface lies 0.1 eV above its lowest form. In r²SCAN+rVV10 it is the leaving molecule's desorption (with any later settling of the surface), after the exchange, from the most strongly bound state that was found, into which no path was calculated. Along the path alone it's 0.68 eV. Its own record lists a doubt.", "r²SCAN+rVV10": 0.82, "HSE06-D3(BJ)": 0.75, "rev-vdW-DF2": 0.62, "RPBE": 1.11, "ωB97M-V": 0.82}, {"member": "SiHCl(CH₃)₂", "note": "F* + SiHCl(CH₃)₂ → Cl* + SiHF(CH₃)₂. Si goes to a terminal F of the same Hf atom. Its starting surface lies 0.1 eV above its lowest form. In r²SCAN+rVV10 it is the leaving molecule's desorption (with any later settling of the surface), after the exchange, from the most strongly bound state that was found, into which no path was calculated. Along the path alone it's 0.90 eV. Its own record lists a doubt.", "r²SCAN+rVV10": 1.27, "HSE06-D3(BJ)": 1.17, "rev-vdW-DF2": 0.97, "RPBE": 0.69, "ωB97M-V": 1.28}], "agreement": {"margin": 0.03, "all methods but RPBE": {"on_each_member's_sign": {"agree": 3, "disagree": 0}, "on_each_pair's_order": {"agree": 3, "disagree": 0}}, "all methods": {"on_each_member's_sign": {"agree": 3, "disagree": 0}, "on_each_pair's_order": {"agree": 0, "disagree": 3}}, "HSE06-D3(BJ) against r²SCAN+rVV10": {"on_each_member's_sign": {"agree": 3, "disagree": 0}, "on_each_pair's_order": {"agree": 3, "disagree": 0}, "mean_difference": -0.0833, "mean_absolute_difference_as_percent_of_the_mean_size": 7.6, "mean_absolute_difference_in_changes_between_members_as_percent_of_their_mean_size": 6.7}, "rev-vdW-DF2 against r²SCAN+rVV10": {"on_each_member's_sign": {"agree": 3, "disagree": 0}, "on_each_pair's_order": {"agree": 3, "disagree": 0}, "mean_difference": -0.263, "mean_absolute_difference_as_percent_of_the_mean_size": 24.2, "mean_absolute_difference_in_changes_between_members_as_percent_of_their_mean_size": 22.2}, "ωB97M-V against r²SCAN+rVV10": {"on_each_member's_sign": {"agree": 3, "disagree": 0}, "on_each_pair's_order": {"agree": 3, "disagree": 0}, "mean_difference": 0.00667, "mean_absolute_difference_as_percent_of_the_mean_size": 0.6, "mean_absolute_difference_in_changes_between_members_as_percent_of_their_mean_size": 2.2}, "RPBE against r²SCAN+rVV10": {"on_each_member's_sign": {"agree": 3, "disagree": 0}, "on_each_pair's_order": {"agree": 0, "disagree": 3}, "mean_difference": -0.203, "mean_absolute_difference_as_percent_of_the_mean_size": 36.4, "mean_absolute_difference_in_changes_between_members_as_percent_of_their_mean_size": 193.3}}}, {"quantity": "the saddle's energy from the gas, in eV", "methods_and_checks": ["A model of a step in thermal atomic layer etching. Materials and reagents are varied systematically, so this pair needn't be a known or workable etch. A star marks what is bound to the surface. Each gas is the one written molecule, though some would condense or form dimers, as those of Al and Ga do strongly. Plane-wave PAW DFT on slabs in the DFT code, with no zero-point terms. A learned potential proposed the structures, r²SCAN+rVV10 converged them, and any other method is a single point on those. This sort missed our check against the temperatures at which chlorosilanes begin to exchange Cl for F on fluoride powders, which tests only an order. Over 14 cases, the path's highest point over the free reagent in r²SCAN+rVV10 put 16 of 22 like pairs (73%) in the measured order, where the mark was 75% and chance gives 50%. No other reagent or sort of surface was tested. Si(CH₃)₄, which doesn't react, lay above SiCl₄ on 5 of the 5 fluorides that have both values, where the mark was 5 of 6. No single step's measured barrier was found. RPBE has no dispersion term, so can put a state that dispersion binds, as it does a large adsorbed molecule, far too high. The methods' agreement is therefore also counted without it. A search with twice the effort and another seed led DFT to a highest saddle or a product over 0.1 eV lower in 8 of 28 repeated cases (by up to 1.19 eV), and to another sort of outcome in 3. On bare oxides alone, it found a lower one in 4 of 7. "], "members": [{"member": "SiCl₂(CH₃)₂", "note": "F* + SiCl₂(CH₃)₂ → Cl* + SiFCl(CH₃)₂. Si goes to a terminal F of the same Hf atom. Its starting surface lies 0.1 eV above its lowest form. Its own record lists a doubt.", "r²SCAN+rVV10": -0.11, "HSE06-D3(BJ)": -0.06, "rev-vdW-DF2": 0.04, "RPBE": 0.86, "ωB97M-V": -0.12}, {"member": "SiCl₄", "note": "F* + SiCl₄ → Cl* + SiFCl₃. Si goes to a terminal F of the same Hf atom. Its starting surface lies 0.1 eV above its lowest form. Its own record lists a doubt.", "r²SCAN+rVV10": 0.06, "HSE06-D3(BJ)": 0.12, "rev-vdW-DF2": 0.24, "RPBE": 1.11, "ωB97M-V": 0.08}, {"member": "SiHCl(CH₃)₂", "note": "F* + SiHCl(CH₃)₂ → Cl* + SiHF(CH₃)₂. Si goes to a terminal F of the same Hf atom. Its starting surface lies 0.1 eV above its lowest form. Its own record lists a doubt.", "r²SCAN+rVV10": -0.2, "HSE06-D3(BJ)": -0.15, "rev-vdW-DF2": -0.05, "RPBE": 0.69, "ωB97M-V": -0.21}], "agreement": {"margin": 0.03, "all methods but RPBE": {"on_each_member's_sign": {"agree": 2, "disagree": 1}, "on_each_pair's_order": {"agree": 3, "disagree": 0}}, "all methods": {"on_each_member's_sign": {"agree": 1, "disagree": 2}, "on_each_pair's_order": {"agree": 3, "disagree": 0}}, "HSE06-D3(BJ) against r²SCAN+rVV10": {"on_each_member's_sign": {"agree": 3, "disagree": 0}, "on_each_pair's_order": {"agree": 3, "disagree": 0}, "mean_difference": 0.0533, "mean_absolute_difference_as_percent_of_the_mean_size": 43.2, "mean_absolute_difference_in_changes_between_members_as_percent_of_their_mean_size": 3.8}, "rev-vdW-DF2 against r²SCAN+rVV10": {"on_each_member's_sign": {"agree": 2, "disagree": 1}, "on_each_pair's_order": {"agree": 3, "disagree": 0}, "mean_difference": 0.16, "mean_absolute_difference_as_percent_of_the_mean_size": 129.7, "mean_absolute_difference_in_changes_between_members_as_percent_of_their_mean_size": 11.5}, "ωB97M-V against r²SCAN+rVV10": {"on_each_member's_sign": {"agree": 3, "disagree": 0}, "on_each_pair's_order": {"agree": 3, "disagree": 0}, "mean_difference": 0.0, "mean_absolute_difference_as_percent_of_the_mean_size": 10.8, "mean_absolute_difference_in_changes_between_members_as_percent_of_their_mean_size": 11.5}, "RPBE against r²SCAN+rVV10": {"on_each_member's_sign": {"agree": 1, "disagree": 2}, "on_each_pair's_order": {"agree": 3, "disagree": 0}, "mean_difference": 0.97, "mean_absolute_difference_as_percent_of_the_mean_size": 786.5, "mean_absolute_difference_in_changes_between_members_as_percent_of_their_mean_size": 61.5}}}, {"quantity": "the adsorption energy, in eV", "methods_and_checks": ["A model of a step in thermal atomic layer etching. Materials and reagents are varied systematically, so this pair needn't be a known or workable etch. A star marks what is bound to the surface. Each gas is the one written molecule, though some would condense or form dimers, as those of Al and Ga do strongly. Plane-wave PAW DFT on slabs in the DFT code, with no zero-point terms. A learned potential proposed the structures, r²SCAN+rVV10 converged them, and any other method is a single point on those. This sort missed our check against the temperatures at which chlorosilanes begin to exchange Cl for F on fluoride powders, which tests only an order. Over 14 cases, the path's highest point over the free reagent in r²SCAN+rVV10 put 16 of 22 like pairs (73%) in the measured order, where the mark was 75% and chance gives 50%. No other reagent or sort of surface was tested. Si(CH₃)₄, which doesn't react, lay above SiCl₄ on 5 of the 5 fluorides that have both values, where the mark was 5 of 6. No single step's measured barrier was found. RPBE has no dispersion term, so can put a state that dispersion binds, as it does a large adsorbed molecule, far too high. The methods' agreement is therefore also counted without it. A search with twice the effort and another seed led DFT to a highest saddle or a product over 0.1 eV lower in 8 of 28 repeated cases (by up to 1.19 eV), and to another sort of outcome in 3. On bare oxides alone, it found a lower one in 4 of 7. "], "members": [{"member": "SiCl₂(CH₃)₂", "note": "F* + SiCl₂(CH₃)₂ → Cl* + SiFCl(CH₃)₂. Its starting surface lies 0.1 eV above its lowest form. Its own record lists a doubt.", "r²SCAN+rVV10": -0.98, "HSE06-D3(BJ)": -0.93, "rev-vdW-DF2": -0.72, "RPBE": 0.41, "ωB97M-V": -1.0}, {"member": "SiCl₄", "note": "F* + SiCl₄ → Cl* + SiFCl₃. Its starting surface lies 0.1 eV above its lowest form. Its own record lists a doubt.", "r²SCAN+rVV10": -0.61, "HSE06-D3(BJ)": -0.56, "rev-vdW-DF2": -0.38, "RPBE": 0.74, "ωB97M-V": -0.65}, {"member": "SiHCl(CH₃)₂", "note": "F* + SiHCl(CH₃)₂ → Cl* + SiHF(CH₃)₂. Its starting surface lies 0.1 eV above its lowest form. Its own record lists a doubt.", "r²SCAN+rVV10": -1.04, "HSE06-D3(BJ)": -0.98, "rev-vdW-DF2": -0.79, "RPBE": 0.3, "ωB97M-V": -1.06}], "agreement": {"margin": 0.03, "all methods but RPBE": {"on_each_member's_sign": {"agree": 3, "disagree": 0}, "on_each_pair's_order": {"agree": 3, "disagree": 0}}, "all methods": {"on_each_member's_sign": {"agree": 0, "disagree": 3}, "on_each_pair's_order": {"agree": 3, "disagree": 0}}, "HSE06-D3(BJ) against r²SCAN+rVV10": {"on_each_member's_sign": {"agree": 3, "disagree": 0}, "on_each_pair's_order": {"agree": 3, "disagree": 0}, "mean_difference": 0.0533, "mean_absolute_difference_as_percent_of_the_mean_size": 6.1, "mean_absolute_difference_in_changes_between_members_as_percent_of_their_mean_size": 2.3}, "rev-vdW-DF2 against r²SCAN+rVV10": {"on_each_member's_sign": {"agree": 3, "disagree": 0}, "on_each_pair's_order": {"agree": 3, "disagree": 0}, "mean_difference": 0.247, "mean_absolute_difference_as_percent_of_the_mean_size": 28.1, "mean_absolute_difference_in_changes_between_members_as_percent_of_their_mean_size": 7.0}, "ωB97M-V against r²SCAN+rVV10": {"on_each_member's_sign": {"agree": 3, "disagree": 0}, "on_each_pair's_order": {"agree": 3, "disagree": 0}, "mean_difference": -0.0267, "mean_absolute_difference_as_percent_of_the_mean_size": 3.0, "mean_absolute_difference_in_changes_between_members_as_percent_of_their_mean_size": 4.7}, "RPBE against r²SCAN+rVV10": {"on_each_member's_sign": {"agree": 0, "disagree": 3}, "on_each_pair's_order": {"agree": 3, "disagree": 0}, "mean_difference": 1.36, "mean_absolute_difference_as_percent_of_the_mean_size": 155.1, "mean_absolute_difference_in_changes_between_members_as_percent_of_their_mean_size": 11.6}}}, {"quantity": "the reaction energy, in eV", "methods_and_checks": ["A model of a step in thermal atomic layer etching. Materials and reagents are varied systematically, so this pair needn't be a known or workable etch. A star marks what is bound to the surface. Each gas is the one written molecule, though some would condense or form dimers, as those of Al and Ga do strongly. Plane-wave PAW DFT on slabs in the DFT code, with no zero-point terms. A learned potential proposed the structures, r²SCAN+rVV10 converged them, and any other method is a single point on those. This sort missed our check against the temperatures at which chlorosilanes begin to exchange Cl for F on fluoride powders, which tests only an order. Over 14 cases, the path's highest point over the free reagent in r²SCAN+rVV10 put 16 of 22 like pairs (73%) in the measured order, where the mark was 75% and chance gives 50%. No other reagent or sort of surface was tested. Si(CH₃)₄, which doesn't react, lay above SiCl₄ on 5 of the 5 fluorides that have both values, where the mark was 5 of 6. No single step's measured barrier was found. RPBE has no dispersion term, so can put a state that dispersion binds, as it does a large adsorbed molecule, far too high. The methods' agreement is therefore also counted without it. A search with twice the effort and another seed led DFT to a highest saddle or a product over 0.1 eV lower in 8 of 28 repeated cases (by up to 1.19 eV), and to another sort of outcome in 3. On bare oxides alone, it found a lower one in 4 of 7. "], "members": [{"member": "SiCl₂(CH₃)₂", "note": "F* + SiCl₂(CH₃)₂ → Cl* + SiFCl(CH₃)₂. The surfaces before and after are each in the lowest form that was found with the ligand on that atom, and not the path's own. Any moves count from a rebuilt surface, 0.09 eV below the prepared one in r²SCAN+rVV10, in which the Hf atom has 6 F as neighbours. r²SCAN+rVV10 chose those forms, and in rev-vdW-DF2, RPBE and HSE06-D3(BJ) the path's own starting surface is lower, and in rev-vdW-DF2 and RPBE the path's own product is lower. Its own record lists a doubt.", "r²SCAN+rVV10": -0.25, "rev-vdW-DF2": -0.18, "RPBE": -0.12, "HSE06-D3(BJ)": -0.23, "ωB97M-V": -0.23}, {"member": "SiCl₄", "note": "F* + SiCl₄ → Cl* + SiFCl₃. The surfaces before and after are each in the lowest form that was found with the ligand on that atom, and not the path's own. Any moves count from a rebuilt surface, 0.09 eV below the prepared one in r²SCAN+rVV10, in which the Hf atom has 6 F as neighbours. r²SCAN+rVV10 chose those forms, and in rev-vdW-DF2, RPBE and HSE06-D3(BJ) the path's own starting surface is lower, and in RPBE the path's own product is lower. Its own record lists a doubt.", "r²SCAN+rVV10": -0.32, "rev-vdW-DF2": -0.23, "RPBE": -0.17, "HSE06-D3(BJ)": -0.29, "ωB97M-V": -0.3}, {"member": "SiHCl(CH₃)₂", "note": "F* + SiHCl(CH₃)₂ → Cl* + SiHF(CH₃)₂. The surfaces before and after are each in the lowest form that was found with the ligand on that atom, and not the path's own. Any moves count from a rebuilt surface, 0.09 eV below the prepared one in r²SCAN+rVV10, in which the Hf atom has 6 F as neighbours. r²SCAN+rVV10 chose those forms, and in rev-vdW-DF2, RPBE and HSE06-D3(BJ) the path's own starting surface is lower, and in rev-vdW-DF2 and RPBE the path's own product is lower. Its own record lists a doubt.", "r²SCAN+rVV10": -0.17, "rev-vdW-DF2": -0.11, "RPBE": -0.04, "HSE06-D3(BJ)": -0.16, "ωB97M-V": -0.16}], "agreement": {"margin": 0.03, "all methods but RPBE": {"on_each_member's_sign": {"agree": 3, "disagree": 0}, "on_each_pair's_order": {"agree": 3, "disagree": 0}}, "all methods": {"on_each_member's_sign": {"agree": 3, "disagree": 0}, "on_each_pair's_order": {"agree": 3, "disagree": 0}}, "rev-vdW-DF2 against r²SCAN+rVV10": {"on_each_member's_sign": {"agree": 3, "disagree": 0}, "on_each_pair's_order": {"agree": 3, "disagree": 0}, "mean_difference": 0.0733, "mean_absolute_difference_as_percent_of_the_mean_size": 29.7, "mean_absolute_difference_in_changes_between_members_as_percent_of_their_mean_size": 20.0}, "HSE06-D3(BJ) against r²SCAN+rVV10": {"on_each_member's_sign": {"agree": 3, "disagree": 0}, "on_each_pair's_order": {"agree": 3, "disagree": 0}, "mean_difference": 0.02, "mean_absolute_difference_as_percent_of_the_mean_size": 8.1, "mean_absolute_difference_in_changes_between_members_as_percent_of_their_mean_size": 13.3}, "ωB97M-V against r²SCAN+rVV10": {"on_each_member's_sign": {"agree": 3, "disagree": 0}, "on_each_pair's_order": {"agree": 3, "disagree": 0}, "mean_difference": 0.0167, "mean_absolute_difference_as_percent_of_the_mean_size": 6.8, "mean_absolute_difference_in_changes_between_members_as_percent_of_their_mean_size": 6.7}, "RPBE against r²SCAN+rVV10": {"on_each_member's_sign": {"agree": 3, "disagree": 0}, "on_each_pair's_order": {"agree": 3, "disagree": 0}, "mean_difference": 0.137, "mean_absolute_difference_as_percent_of_the_mean_size": 55.4, "mean_absolute_difference_in_changes_between_members_as_percent_of_their_mean_size": 13.3}}}]}